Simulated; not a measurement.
{"formula": "LaCu5Ga7", "space_group": "Imm2", "property": "relaxed structure and formation energy", "method": {"name": "r²SCAN", "program": "dft", "known_error": "On alloys and other crystals with few anions or none in our tests, it missed measured formation enthalpies by 0.05 eV per atom and volumes by 1.5% on average. Its competing phases and elements may have used any of our builds. Put on one zero, their energies agreed within 0.13 meV per atom in nine of ten, but about one magnetic run in fifty ended in another state."}, "notes": ["A learned potential took the relaxation's first steps, and DFT finished it. No distortion of lower symmetry was looked for, except any that an order of spins or orbitals brings, so the crystal may be unstable against one.", "The hull is built from a list of measured and predicted phases of these elements, in the same method. Most of those were relaxed by a learned potential and then loosely by DFT, which in a few left the potential's cell as it was.", "In our tests the cohesive energies of 22 transition metals missed by 0.4 eV per atom on average, and a compound carries its elements' errors in proportion.", "The states at the Fermi level are averaged over about 0.1 eV.", "A label such as Cu1 counts that element's sites, in the structure's order.", "The formation energy is relative to double hcp La, fcc Cu and α-Ga.", "Our list of phases has no other structure of this formula, so none was compared."], "values": {"formation_energy_eV_per_atom": -0.265, "energy_above_hull_meV_per_atom": 46, "cohesive_energy_eV_per_atom": 3.59, "band_gap_eV": 0.0, "states_at_fermi_level_per_eV_per_atom": 0.25, "unenhanced_sommerfeld_coefficient_mJ_per_K2_per_mol_of_atoms": 0.58, "density_g_per_cm3": 7.9, "volume_Å3_per_atom": 15.28, "magnetic_order": "none", "dimensions_of_bonding": 3, "is_polar": true, "nearest_neighbours_Å": {"Cu–Ga": 2.51, "Cu–Cu": 2.57, "Ga–Ga": 2.59, "La–Ga": 3.03}, "neighbours": {"La": "10 Ga at 3.03 to 3.28 Å and 10 Cu (2 at 3.27, 4 at 3.35 and 4 at 3.36 Å)", "Cu1": "4 Cu at 2.57 Å, 6 Ga (2 at 2.62, 2 at 2.69 and 2 at 2.79 Å) and 2 La at 3.27 Å [distorted icosahedron]", "Cu2": "7 Ga at 2.51 to 2.76 Å, 3 Cu (2 at 2.57 and 1 at 2.61 Å) and 2 La at 3.35 and 3.36 Å [icosahedron]", "Ga1": "9 Ga (5 at 2.59 to 2.81 and 4 at 3.21 Å), 4 Cu at 2.72 Å and 1 La at 3.06 Å", "Ga2": "7 Ga (1 at 2.59, 2 at 2.89 and 4 at 3.16 Å), 6 Cu (4 at 2.69 and 2 at 2.79 Å) and 1 La at 3.03 Å", "Ga3": "4 Cu at 2.56 Å, 6 Ga (2 at 2.75, 2 at 2.79 and 2 at 2.81 Å) and 2 La at 3.28 Å [distorted icosahedron]", "Ga4": "5 Cu (2 at 2.51, 2 at 2.59 and 1 at 2.69 Å), 5 Ga (2 at 2.81, 2 at 2.86 and 1 at 2.89 Å) and 2 La at 3.20 Å [distorted icosahedron]", "Ga5": "5 Cu (2 at 2.60, 1 at 2.62 and 2 at 2.76 Å), 8 Ga at 2.65 to 3.21 Å and 1 La at 3.09 Å"}, "lowest_mixture_of_other_formulas": [{"formula": "LaCuGa6", "space_group": "P4/mmm", "share_of_atoms": 0.456, "formation_energy_eV_per_atom": -0.433, "structure_is_from": "Alexandria"}, {"formula": "Cu9Ga4", "space_group": "P-43m", "share_of_atoms": 0.444, "formation_energy_eV_per_atom": -0.118, "structure_is_from": "the Materials Project"}, {"formula": "LaCuGa3", "space_group": "I4mm", "share_of_atoms": 0.1, "formation_energy_eV_per_atom": -0.608}], "energy_above_that_mixture_meV_per_atom": 46}, "structure": {"cell": {"a": 5.177, "b": 8.83, "c": 8.691}, "sites": [["La", "2a", 0, 0, 0], ["Cu", "2b", 0, 0.5, 0.2697], ["Cu", "8e", 0.2478, 0.2502, 0.7482], ["Ga", "2a", 0, 0, 0.3526], ["Ga", "2a", 0, 0, 0.6508], ["Ga", "2b", 0, 0.5, 0.7323], ["Ga", "4d", 0, 0.2874, 0.4921], ["Ga", "4d", 0, 0.3501, 0.0098]], "relaxed_in": "r²SCAN", "before_relaxation": {"source": "a calculated one from the Alexandria database", "space_group": "Imm2", "cell": {"a": 5.213, "b": 8.981, "c": 8.788}, "sites": [["La", "2a", 0, 0, 0], ["Cu", "2b", 0, 0.5, 0.2706], ["Cu", "8e", 0.248, 0.2504, 0.7477], ["Ga", "2a", 0, 0, 0.3528], ["Ga", "2a", 0, 0, 0.6511], ["Ga", "2b", 0, 0.5, 0.7299], ["Ga", "4d", 0, 0.2914, 0.4916], ["Ga", "4d", 0, 0.3488, 0.009]]}}, "notes_on_the_results": {"notes": ["The relaxed crystal is itself among the listed phases, one from Alexandria.", "No lower state came from starting with parallel spins."]}, "run_times": {"relaxation_and_ground_state": ["The learned potential PET-MAD, first guess at the structure, which DFT may not use (13 atoms): 11 s on 4 vCPUs (Intel Xeon).", "r²SCAN single point, 4 runs (13 atoms): from 20 s (160 k-points, light settings) to 63 s (500 k-points) on 4 vCPUs, summing to 2.2 min.", "r²SCAN single point (13 atoms, 160 k-points, spin-polarised, light settings): 3 s on one H100 GPU.", "r²SCAN relaxation, 2 runs (13 atoms): 59 s (500 k-points, 4 steps) and 69 s (180 k-points, 5 steps) on 4 vCPUs.", "r²SCAN single point with band energies (13 atoms, 256 k-points, bands at 228 k-points): 58 s on 4 vCPUs (AMD EPYC 9R45).", "Together these used 22 vCPU-minutes and 3 s of an H100."]}}